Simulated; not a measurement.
{"conductor": "Mo (bcc)", "boundary": "Σ3 (111)[1-10] symmetric tilt boundary", "disorientation_deg": 60.0, "guest": "Ru", "series": ["The resistance that guests add to the Σ3 (111)[1-10] symmetric tilt boundary of Mo (bcc)", "The resistance that Ru adds to conductors' grain boundaries"], "method": "Landauer transmission at zero bias between two semi-infinite perfect crystals, from plane-wave PAW DFT in our DFT code, in r²SCAN, PBEsol and LAK (the meta-GGA of Lebeda, Aschebrock and Kümmel), all on one structure. The junction's potential comes from a slab of 53 atoms, with about 15 Å or more of each crystal, k-points that span 38 Å or more, a Gaussian smearing of 0.1 eV and no search for lower electronic states. Each crystal's potential comes from a bulk run of its own. The plane waves fade out smoothly around 450 eV in r²SCAN, 360 eV in PBEsol and 570 eV in LAK. The conductance per area, G, is averaged over the electrons' energies at 300 K, with the atoms at rest, and is summed over 1,622 inequivalent k-points in r²SCAN, which the program refined. With G₁ and G₂ the perfect crystals' ballistic conductances, the specific resistance is 1/G − (1/G₁ + 1/G₂)/2, a formula that takes the arriving electrons' directions to be randomised. 1 fΩ m² is 10⁻¹⁵ Ω m². Those sizes and methods are of the cell with 5.82 guests per nm². The clean boundary has the same cutoffs, in its own repeat.", "structure_found_by": "The clean boundary is flat, ordered and at 0 K. 2,861 trials on interatomic potentials, ranked by the learned potential PET-MAD, proposed its forms. r²SCAN relaxed the best in a periodic bicrystal, whose boundaries are about 14 Å apart, and this is the lowest that ended soundly, or the simplest that ties with it. It was then set between two perfect crystals at r²SCAN's lattice, which were held at the offset of that bicrystal's grains, and r²SCAN relaxed the 19 Å between them again, in a slab with about 7 Å or more of each. At 1.45 guests per nm², a learned potential proposed the guest's sites, r²SCAN relaxed 6 of them, and the lowest sound one was taken. Each denser cell starts from that site in a smaller repeat, with no new search, so it needn't be the lowest form at its coverage, and whether it would form wasn't calculated. Every cell was relaxed as a bicrystal with guests at one of its two boundaries, whose grains could part and slide, and then between perfect crystals as the clean one was. The guests are an ordered array, and not a random one. The dilute guest had no moment over 0.1 μB, so no cell has spin.", "tests": "On 15 ordered grain boundaries in 11 conductors, 25 Å of each crystal in the slab changed the resistance by at most 0.5%. Relaxing a region about 10 Å thicker around each of those boundaries changed its resistance by at most 2%. As a second code, SIESTA with TBtrans repeated 200 of our smaller ordered boundaries in PBEsol, on the same structures and by the same formula. Of those, 95 had a guest, and 183 were drawn at random. It gave no result on 2 more. Our DFT code's whole resistance differed from SIESTA's by a median 1.3%, and by at most 20%. In seven null tests, in which the guest was the host's own atom in a shaken supercell, the resistance came within 1.5% of the clean boundary's, and our margin for a real change is twice that. Without the refined run, what the guests add in the main method moved by a median 0.2% of the clean boundary's resistance, and by at most 3%, in 51 cells of 19 cases. A null test at copper's coherent twin was then 3.6% off, so without that run the margin is 7% at a boundary that reflects under a tenth.", "lab_check": "We found no usable measurement of what a known amount of an impurity adds to a boundary's resistance. On elemental metals' clean boundaries this method missed its lab check, as in earlier studies, since real polycrystals resisted up to several times as much.", "the_dilute_site": {"about": "In r²SCAN, PBEsol and RPBE, on r²SCAN's structures, scaled to each method's lattice, at a fixed length and at 0 K. A negative energy favours the boundary over the guest's lowest site in the bulk. In 20 tests, twice the area moved such an energy by about 0.04 eV on average (3 to 6% of the mean size), and by 0.2 eV at most. The lab check above isn't of these energies.", "sort": "in place of Mo", "distance_from_the_boundary's_plane_A": 1.35, "segregation_energy_eV": {"r²SCAN": -1.18, "PBEsol": -1.12, "RPBE": -1.08}}, "by_coverage": [{"guests_per_nm2": 1.45, "guests'_spacing_along_their_rows_and_between_those_A": [8.9, 7.7], "doubts": ["Some of these results are doubtful; see the notes after them."], "results": {"r²SCAN": {"specific_resistance_fOhm_m2": 0.859, "conductance_per_fOhm_m2": 0.5931, "perfect_crystal's_ballistic_conductance_per_fOhm_m2": 1.21, "percent_of_channels_reflected": 51.0, "program's_estimate_of_the_k_sum's_error_in_the_conductance_percent": 0.8}, "PBEsol": {"specific_resistance_fOhm_m2": 0.838, "conductance_per_fOhm_m2": 0.6111, "perfect_crystal's_ballistic_conductance_per_fOhm_m2": 1.25, "percent_of_channels_reflected": 51.2, "program's_estimate_of_the_k_sum's_error_in_the_conductance_percent": 0.8}, "LAK": {"specific_resistance_fOhm_m2": 0.896, "conductance_per_fOhm_m2": 0.5694, "perfect_crystal's_ballistic_conductance_per_fOhm_m2": 1.16, "percent_of_channels_reflected": 51.0, "program's_estimate_of_the_k_sum's_error_in_the_conductance_percent": 0.9}}, "clean_boundary's_specific_resistance_fOhm_m2": {"r²SCAN": 0.787, "PBEsol": 0.773, "LAK": 0.807}, "added_resistance_fOhm_m2": {"r²SCAN": 0.073, "PBEsol": 0.065, "LAK": 0.089}, "added_as_percent_of_the_clean": {"r²SCAN": 9, "PBEsol": 8, "LAK": 11}, "agreement": "All 3 methods with a value have it raise the resistance, by 8% to 11%.", "in_r²SCAN": {"guest's_neighbours_within_1.25_times_its_shortest_bonds_A": {"Mo": [2.44, 2.48, 2.62, 2.62, 2.62, 2.92, 2.93, 2.94, 2.94, 2.94, 2.94]}, "widening_over_the_clean_boundary_A": -0.01, "grains'_slide_from_the_start_A": 0.25, "largest_change_in_a_distance_under_3.5_A_from_the_start_A": 0.11, "guest's_Bader_charge_e": -1.03}, "notes_on_the_results": {"doubts": ["In r²SCAN and PBEsol and LAK this cell or the clean one lacks the second, refined self-consistent run, so their difference is less sure."]}}, {"guests_per_nm2": 2.91, "guests'_spacing_along_their_rows_and_between_those_A": [4.5, 7.7], "doubts": ["Some of these results are doubtful; see the notes after them."], "results": {"r²SCAN": {"specific_resistance_fOhm_m2": 0.936, "conductance_per_fOhm_m2": 0.5674, "perfect_crystal's_ballistic_conductance_per_fOhm_m2": 1.21, "percent_of_channels_reflected": 53.1, "program's_estimate_of_the_k_sum's_error_in_the_conductance_percent": 0.9}, "PBEsol": {"specific_resistance_fOhm_m2": 0.904, "conductance_per_fOhm_m2": 0.5872, "perfect_crystal's_ballistic_conductance_per_fOhm_m2": 1.25, "percent_of_channels_reflected": 53.1, "program's_estimate_of_the_k_sum's_error_in_the_conductance_percent": 0.7}, "LAK": {"specific_resistance_fOhm_m2": 0.982, "conductance_per_fOhm_m2": 0.5432, "perfect_crystal's_ballistic_conductance_per_fOhm_m2": 1.16, "percent_of_channels_reflected": 53.3, "program's_estimate_of_the_k_sum's_error_in_the_conductance_percent": 0.8}}, "clean_boundary's_specific_resistance_fOhm_m2": {"r²SCAN": 0.787, "PBEsol": 0.773, "LAK": 0.807}, "added_resistance_fOhm_m2": {"r²SCAN": 0.15, "PBEsol": 0.132, "LAK": 0.175}, "added_as_percent_of_the_clean": {"r²SCAN": 19, "PBEsol": 17, "LAK": 22}, "agreement": "All 3 methods with a value have it raise the resistance, by 17% to 22%.", "in_r²SCAN": {"guest's_neighbours_within_1.25_times_its_shortest_bonds_A": {"Mo": [2.43, 2.46, 2.61, 2.61, 2.61, 2.89, 2.93, 2.93, 2.95, 2.96, 2.96]}, "widening_over_the_clean_boundary_A": -0.07, "grains'_slide_from_the_start_A": 0.15, "largest_change_in_a_distance_under_3.5_A_from_the_start_A": 0.08, "guest's_Bader_charge_e": -1.03}, "notes_on_the_results": {"doubts": ["In r²SCAN and PBEsol and LAK this cell or the clean one lacks the second, refined self-consistent run, so their difference is less sure."]}}, {"guests_per_nm2": 5.82, "guests'_spacing_along_their_rows_and_between_those_A": [4.5, 3.9], "doubts": ["Some of these results are doubtful; see the notes after them."], "results": {"r²SCAN": {"specific_resistance_fOhm_m2": 1.25, "conductance_per_fOhm_m2": 0.4821, "perfect_crystal's_ballistic_conductance_per_fOhm_m2": 1.21, "percent_of_channels_reflected": 60.2, "program's_estimate_of_the_k_sum's_error_in_the_conductance_percent": 0.7}, "PBEsol": {"specific_resistance_fOhm_m2": 1.17, "conductance_per_fOhm_m2": 0.5074, "perfect_crystal's_ballistic_conductance_per_fOhm_m2": 1.25, "percent_of_channels_reflected": 59.4, "program's_estimate_of_the_k_sum's_error_in_the_conductance_percent": 0.7}, "LAK": {"specific_resistance_fOhm_m2": 1.36, "conductance_per_fOhm_m2": 0.4505, "perfect_crystal's_ballistic_conductance_per_fOhm_m2": 1.16, "percent_of_channels_reflected": 61.3, "program's_estimate_of_the_k_sum's_error_in_the_conductance_percent": 0.7}}, "clean_boundary's_specific_resistance_fOhm_m2": {"r²SCAN": 0.787, "PBEsol": 0.773, "LAK": 0.807}, "added_resistance_fOhm_m2": {"r²SCAN": 0.462, "PBEsol": 0.399, "LAK": 0.553}, "added_as_percent_of_the_clean": {"r²SCAN": 59, "PBEsol": 52, "LAK": 69}, "agreement": "All 3 methods with a value have it raise the resistance, by 52% to 69%.", "in_r²SCAN": {"guest's_neighbours_within_1.25_times_its_shortest_bonds_A": {"Mo": [2.4, 2.4, 2.57, 2.57, 2.57, 2.93, 2.93, 2.93, 2.94, 2.94, 2.94]}, "widening_over_the_clean_boundary_A": -0.11, "grains'_slide_from_the_start_A": 0.29, "largest_change_in_a_distance_under_3.5_A_from_the_start_A": 0.42, "guest's_Bader_charge_e": -1.02}, "notes_on_the_results": {"doubts": ["In r²SCAN and PBEsol and LAK this cell or the clean one lacks the second, refined self-consistent run, so their difference is less sure."]}}], "the_boundary": {"about": "In r²SCAN, for the clean boundary in the periodic bicrystal. A bond joins atoms within 3.8 Å. An atom is disturbed if its neighbours lie, as a root mean square, over a tenth of the shortest bond from their places in either grain.", "lattice_constants_A": [3.151, 3.151, 3.151], "energy_J_m2": 2.026, "excess_volume_A3_per_A2": 0.26, "repeat's_area_A2": 17.2, "the_boundary's_plane_is": "no mirror or glide plane", "disturbed_atoms_per_nm2": 29.1, "net_bonds_missing_per_nm2": 23.3, "shortest_distances_A": {"bicrystal": {"Mo–Mo": 2.44}, "bulk": {"Mo–Mo": 2.73}}}, "structure_at_5.82_guests_per_nm2": {"guest's_place_among_the_atoms_between_counted_from_0": 8, "repeat_in_the_plane_A": [[4.4559, 0.0, 0.0], [2.2279, 3.8589, 0.0]], "lower_crystal": {"fills_the_heights_below_A": 4.233, "vectors_A": [[2.2279, -3.8589, 0.0], [4.4559, 0.0, 0.0], [2.2279, -1.2863, 0.9096]], "atoms_A": [["Mo", 5.547, 3.231, 7.417]]}, "atoms_between_A": [["Mo", 5.547, 3.231, 4.703], ["Mo", 3.319, 1.944, 5.598], ["Mo", 1.092, 0.658, 6.514], ["Mo", 5.548, 3.23, 7.406], ["Mo", 3.32, 1.944, 8.347], ["Mo", 1.092, 0.657, 9.225], ["Mo", 5.548, 3.23, 10.09], ["Mo", 3.322, 1.943, 11.086], ["Ru", 5.55, 3.229, 12.49], ["Mo", 1.095, 0.656, 12.458], ["Mo", 3.323, 1.943, 13.909], ["Mo", 5.551, 3.229, 14.892], ["Mo", 1.095, 0.656, 15.754], ["Mo", 3.322, 1.942, 16.631], ["Mo", 5.55, 3.228, 17.565], ["Mo", 1.094, 0.656, 18.469], ["Mo", 3.322, 1.942, 19.376], ["Mo", 5.549, 3.229, 20.289], ["Mo", 1.093, 0.656, 21.206], ["Mo", 3.321, 1.943, 22.109], ["Mo", 5.549, 3.229, 23.013]], "upper_crystal": {"fills_the_heights_above_A": 23.467, "vectors_A": [[-2.2279, 3.8589, 0.0], [-4.4559, 0.0, 0.0], [-2.2279, 1.2863, 0.9096]], "atoms_A": [["Mo", 5.548, 3.229, 20.284]]}}, "run_times": ["r²SCAN relaxation between two leads, in our DFT code, 2 runs (37 atoms): 53 to 98 s each on 16 vCPUs (AMD EPYC, Intel Xeon).", "r²SCAN relaxation of a bicrystal and its third vector, in our DFT code (120 atoms): 268 s on 32 vCPUs (AMD EPYC).", "r²SCAN relaxation of a bicrystal and its third vector, in our DFT code (120 atoms): 15 s on one H200.", "r²SCAN relaxation between two leads, in our DFT code, 2 runs (74 to 148 atoms): 213 to 354 s each on 32 vCPUs (AMD EPYC, Intel Xeon).", "r²SCAN transmission in our DFT code, 2 runs (106 to 212 atoms): 134 to 442 s each on one H100.", "PBEsol transmission in our DFT code, 2 runs (106 to 212 atoms): 123 to 414 s each on one H100.", "LAK transmission in our DFT code, 2 runs (106 to 212 atoms): 149 to 474 s each on one H100.", "r²SCAN transmission in our DFT code, 2 runs (53 atoms): 721 to 1,149 s each on 16 vCPUs (AMD EPYC).", "PBEsol transmission in our DFT code, 2 runs (53 atoms): 754 to 2,111 s each on 16 vCPUs (AMD EPYC, Intel Xeon).", "LAK transmission in our DFT code, 2 runs (53 atoms): 1,314 to 1,828 s each on 16 vCPUs (AMD EPYC).", "r²SCAN relaxation of a bicrystal and its third vector, in our DFT code, 4 runs (30 to 60 atoms): 35 to 300 s each on 16 vCPUs (AMD EPYC, Intel Xeon)."]}